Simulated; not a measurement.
{"formula": "Na2MoTe4O12", "space_group": "C2/c", "property": "Bader charges", "method": {"name": "r²SCAN, with Bader's analysis of the density", "program": "our DFT code", "known_error": "In our tests on over 100 crystals, our DFT code's and VASP's mean charges of an element differed by 0.01 e in the median, and by about 0.3 e at most, in perchlorates, where our DFT code's match a calculation with all the electrons."}, "notes": ["Sites are numbered by element in the order of the structure's list, and are given only where an element's atoms differ by 0.05 e or more.", "A Bader charge is not an oxidation state: in a salt it's usually smaller, and in an alloy it also counts how the atoms share the space.", "Our own script averages the atoms' charges, and gives any maximum of the density on a bond between two like atoms of a non-metal or metalloid to those atoms.", "The values leave out spin–orbit coupling.", "The remaining notes are on the crystal's structure and ground state.", "The gap in r²SCAN is typically 20 to 30% too narrow, by our tests."], "values": {"mean_charges_e": {"Na": 0.89, "Mo": 2.83, "Te": 2.41, "O": -1.19}, "charges_of_unlike_sites_e": {"O1": -1.23, "O2": -0.96, "O3": -1.19, "O4": -1.26, "O5": -1.25, "O6": -1.25}, "mean_basin_volumes_Å3": {"Na": 8.6, "Mo": 8.9, "Te": 17.3, "O": 15.0}}, "structure": {"cell": {"a": 17.352, "b": 5.812, "c": 11.321, "beta": 104.97}, "sites": [["Na", "8f", 0.21, 0.2315, 0.2629], ["Mo", "4e", 0, 0.3359, 0.25], ["Te", "8f", 0.0958, 0.2229, 0.5952], ["Te", "8f", 0.1559, 0.3227, 0.9332], ["O", "8f", 0.0128, 0.3763, 0.6347], ["O", "8f", 0.0244, 0.1498, 0.1449], ["O", "8f", 0.1097, 0.3997, 0.3387], ["O", "8f", 0.1598, 0.1522, 0.7514], ["O", "8f", 0.1624, 0.4921, 0.5889], ["O", "8f", 0.2428, 0.0753, 0.073]], "relaxed_in": "r²SCAN", "starting_structure": "a measured one from the Crystallography Open Database"}, "ground_state": {"method": "r²SCAN", "program": "our DFT code", "energy_above_hull_meV_per_atom": 0, "magnetic_order": "none"}, "run_times": {"this_property": ["Our DFT code, r²SCAN single point with Bader charges (38 atoms, 80 k-points): 31 s on 16 vCPUs (AMD EPYC)."]}}